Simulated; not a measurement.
{"formula": "BaGa2As2", "space_group": "P2/m", "property": "band gap", "method": {"name": "HSE06, without phonons or spin–orbit coupling, but for the values that name the coupling", "program": "dft", "known_error": "In our tests on 27 semiconductors to which it gave under 1 eV, HSE06 missed the measured gap by 0.2 eV on average."}, "notes": ["Coordinates of k are in the reciprocal axes of the conventional cell."], "values": {"band_gap_eV": 0.53, "gap_type": "indirect, but nearly direct", "valence_top_at": "zone-boundary point k = (0.5, 0, −0.5)", "conduction_bottom_at": "Γ", "least_direct_gap_eV": 0.54, "least_direct_gap_at": "zone-boundary point k = (0.5, 0, −0.5)", "band_gap_with_spin_orbit_eV": 0.53}, "structure": {"cell": {"a": 9.833, "b": 4.101, "c": 12.779, "beta": 96.05}, "sites": [["Ba", "1a", 0, 0, 0], ["Ba", "1g", 0.5, 0, 0.5], ["Ba", "2n", 0.1942, 0.5, 0.2807], ["Ga", "2m", 0.1063, 0, 0.5654], ["Ga", "2m", 0.4032, 0, 0.0527], ["Ga", "2n", 0.2039, 0.5, 0.8267], ["Ga", "2n", 0.3943, 0.5, 0.7234], ["As", "2m", 0.0655, 0, 0.7595], ["As", "2m", 0.4545, 0, 0.2495], ["As", "2n", 0.2532, 0.5, 0.0228], ["As", "2n", 0.2555, 0.5, 0.5427]], "relaxed_in": "r²SCAN+rVV10", "starting_structure": "a guess, made by putting other elements into another crystal's structure, and relaxing or resizing it with learned potentials"}, "ground_state": {"method": "r²SCAN+rVV10", "program": "dft", "energy_above_hull_meV_per_atom": 24, "band_gap_eV": 0.28, "magnetic_order": "none"}, "notes_on_the_results": {"notes": ["Spin–orbit coupling doesn't change the gap in r²SCAN on this structure, and so is taken not to change HSE06's.", "The remaining notes are on the crystal's structure and ground state.", "The crystal lies 24 meV per atom above another structure of this formula, a measured one (COD 4316405) in space group P2_1/c."]}, "run_times": {"this_property": ["HSE06 single point with band energies, 2 runs (20 atoms, 30 k-points): 31 s (bands at 7 k-points) and 33 s (bands at 5 k-points) on 32 vCPUs (AMD EPYC).", "r²SCAN single point (20 atoms, 20 k-points): 14 s on 4 vCPUs (AMD EPYC).", "r²SCAN single point (20 atoms, 84 k-points): 14 s on 16 vCPUs (AMD EPYC).", "r²SCAN single point with band energies, 2 runs (20 atoms, 48 k-points): 19 s (bands at 41 k-points) and 32 s (bands at 109 k-points) on 16 vCPUs (AMD EPYC).", "r²SCAN+SOC single point with band energies (20 atoms, 30 k-points, with a search for the band edges over many further k-points): 42 s on 16 vCPUs (AMD EPYC).", "Together these used 64 vCPU-minutes.", "Of these, the runs added for a study of the band edges with spin–orbit coupling (methods run: r²SCAN, r²SCAN+SOC) used 29 vCPU-minutes.", "A calculation may also rest on runs that weren't added for it."]}}